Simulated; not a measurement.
{"formula": "MnCoSi2", "space_group": "P4/mmm", "property": "Bader charges", "method": {"name": "r²SCAN, with Bader's analysis of the density", "program": "our DFT code", "known_error": "In our tests on over 100 crystals, our DFT code's and VASP's mean charges of an element differed by 0.01 e in the median, and by about 0.3 e at most, in perchlorates, where our DFT code's match a calculation with all the electrons."}, "notes": ["A Bader charge is not an oxidation state: in a salt it's usually smaller, and in an alloy it also counts how the atoms share the space.", "Our own script averages the atoms' charges, and gives any maximum of the density on a bond between two like atoms of a non-metal or metalloid to those atoms.", "Electrons between the atoms, as in an electride, count as an atom's unless the density has a maximum there.", "The remaining notes are on the crystal's structure and ground state.", "r²SCAN puts the magnetic metals Cr, Fe and Co too low in energy beside many of their compounds, so one that has been made can seem unstable, most of all where that element is among its competing phases."], "caution": "The crystal's structure or ground state is in some doubt; see the notes after the results.", "structure": {"cell": {"a": 3.854, "c": 2.788}, "sites": [["Mn", "1a", 0, 0, 0], ["Co", "1c", 0.5, 0.5, 0], ["Si", "2e", 0, 0.5, 0.5]], "relaxed_in": "r²SCAN", "starting_structure": "a calculated one from the Alexandria database"}, "values": {"mean_charges_e": {"Mn": -0.21, "Co": -0.64, "Si": 0.43}, "mean_basin_volumes_Å3": {"Mn": 10.3, "Co": 11.1, "Si": 10.0}}, "ground_state": {"method": "r²SCAN", "program": "our DFT code", "energy_above_hull_meV_per_atom": 99, "magnetic_order": "ferromagnetic", "kind_of_order_is_decided_in_this_method": false}, "notes_on_the_results": {"notes": ["The remaining notes are on the crystal's structure and ground state.", "Another structure of this formula, one from the Materials Project in space group P2_1, lies 47 meV per atom below the crystal.", "The magnetic order is undecided, since the lowest states are too close to rank with confidence. DFT often gives a metal weak moments that the real one lacks, so this one's may not be real."]}, "run_times": {"this_property": ["Our DFT code, r²SCAN single point with Bader charges (4 atoms, 4,896 k-points, spin-polarised): 74 s on 4 vCPUs (AMD EPYC)."]}}